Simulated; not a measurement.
{"property": "capture of carriers at a defect's level", "host": "bixbyite Y₂O₃", "formula": "Y2O3", "space_group": "Ia-3", "defect": "Sb on a site of Y", "symbol": "Sb_Y", "level": "(-2/-3)", "lies_on": "site 2 of Y's 2 kinds (6 O at a mean 2.28 Å in the crystal)", "series": ["Capture at the levels of Sb_Y in bixbyite Y₂O₃", "Capture at the (-2/-3) level of Sb_Y in bixbyite Y₂O₃, alone and with a neighbouring defect", "Capture at the (-2/-3) level of defects on a site of Y in bixbyite Y₂O₃", "Capture at the (-2/-3) level of Sb on a cation's site, in several hosts"], "method": "Every value is calculated by DFT, and not measured, in our plane-wave PAW DFT code. Each is under its method's name: the screened hybrid HSE06; DD-r²SCAN, which is r²SCAN with a share of 1/ε∞ = 0.267 of unscreened exact exchange; the middle-range hybrid HISS; or plain r²SCAN, whose gap is too narrow. The cell has 160 sites, on r²SCAN's lattice, with one mean-value k-point and smooth cutoffs centred on 510 eV (HSE06 and HISS) and 540 eV (DD-r²SCAN and r²SCAN). Each charge's start came from a search of many sites, shapes and spins in r²SCAN and HSE06. HSE06 relaxed those starts. To find two states that a downhill path joins, one charge's structure is then given the other charge and relaxed. Each method relaxed both states at those spins, and followed each along the line through the minima, with closed shells kept unpolarised. Lower electronic states were searched for at both minima's structures, and not at the other points. The points take a looser SCF tolerance than the default, which moved a test's energy by under 0.2 meV. Where the carrier leaves its orbital on the defect, the difference of the two curves is extended as a straight line. Levels have Kumagai and Oba's correction (Phys. Rev. B 89, 195205), and count from that method's own band edges. The ions beyond the cell are added, as a second vibration that a point charge displaces, to the relaxation energies, Huang–Rhys factors, light, barriers and cross-sections. Cross-sections follow Alkauskas, Yan and Van de Walle (Phys. Rev. B 90, 075202), on each method's anharmonic curves. All take HSE06's electron–phonon coupling with the bands within 26 meV of the edge, uncorrected for the cell's charge, and a point charge's Sommerfeld factor at HSE06's harmonic mean mass. That analysis is by our own code. There is no spin–orbit coupling, dispersion term, vibrational entropy or narrowing of the gap by vibrations.", "lab_check": {"result": "This kind missed most of the marks that were set before it was compared with measurements. Only its levels passed. The figures are HSE06's, mostly for Si, Ge and GaN, and no gate oxide or silicon nitride was checked.", "levels": "Passed in HSE06 and DD-r²SCAN, and missed in the other two. 55 of 57 were found, and missed by 0.13 eV on average (10% of the gap), and by up to 0.67. DD-r²SCAN's missed by 0.13, HISS's by 0.18 and r²SCAN's by 0.28. Differences within a host missed by 0.14 eV, which is 90% of their mean size, though those over 0.2 eV had the right sign in 93% of pairs. The only three in oxides (Ga₂O₃ and ZnO) were all about 0.4 eV too shallow (34 to 71% of their depth). HSE06's gaps of GaN and AlN are 8% too narrow, and the other hybrids' 5 to 16% too wide. Oxides' gaps may be further off.", "relaxation_energies": "Missed. 20 were too large by 0.17 eV on average (53% of the measured mean), as an offset and not a factor, and the other hybrids' were larger still. In GaN about 0.07 eV of that comes from how the measured ones are defined. Changes within a host were good to 28%, and those over 0.1 eV had the right sign in 96% of pairs. Ten phonon energies were 37% too low, largely as they leave out the ions beyond the cell.", "light": "Missed. All 16 energies were too low, by 0.45 eV on average (17%; DD-r²SCAN's missed by 12% and HISS's by 11%) and by up to 1.3 in ZnO, though changes over 0.2 eV within a host all had the right sign. Ten widths in GaN were within 11% on average, but their order was unreliable.", "cross_sections": "Missed badly. 30 of 44 got a value. The 16 that release under three times their relaxation energy were off by a median factor of 10, and by up to 10⁵. The other 14 were off by a median factor of about 6,000, and by up to 10¹⁰ or more, nearly all too low, as were all 7 at attractive centres.", "barriers": "Missed. The cross-sections' own had a value for only 11, which missed by 0.02 eV on average, or as much as their size. Of the 16 classical barriers on the curves, 8 were under 0.1 eV, and the rest were 0.12 to 2.3 eV. So a high barrier or a small cross-section here doesn't show that the real capture is slow."}, "known_error": "A random sample, of 69 levels of 25 defects, was repeated in HSE06 in a cell about twice as large, at one k-point. In gaps over 2 eV the levels moved by 0.3% of the gap on average, the relaxation energies by 1.5% of their mean and the barriers by 5% of theirs. In narrower gaps those were 1.3%, 7% and 27%, the last mostly in a few cases. Cross-sections typically moved under twofold, but at worst by over 10⁵ (in Ge). By the later, fuller set of those repeats, about one in nine distances between the minima, and one in seven Huang–Rhys factors, moved by 10% or more. Searching 26 crossings in all coordinates changed their barriers by about 20% of their mean, and lowered 5 by over 0.1 eV. In a small cell, VASP's HSE06 repeated 172 sums of the two relaxation energies to 0.3% of their mean in the wider gaps, and to 0.5% in the narrower. In one more it ended in another electronic state, and was 55% higher. A barrier that rests on an extended curve is rough. Searching 47 defects again, with three times the random moves, found a state that was over 0.1 eV lower at 5 of their 154 stable charges (3%), all in oxides.", "definitions": "Q is the mass-weighted distance along the straight line from the higher charge's minimum (x = 0) to the lower's (x = 1). A charge's relaxation energy is its energy at the other's structure above its own minimum. Its phonon energy is from the cell's curvature along Q about that minimum, and its Huang–Rhys factor counts the phonons in its relaxation. A barrier on the curves is the least classical energy at which the two states meet, with the carrier at its band's edge. Tunnelling or a crossing off the line can make a real activation energy far lower, and a repulsive centre's field adds to it. Marcus's is (released − λ)²/4λ, for the mean relaxation energy λ, where the two are within twofold. A capture is inverted if it releases more than the final charge's relaxation energy. Light's energies are vertical ones, between the level and that band's edge. They're given where they lie in the gap and both charges keep the carrier on the defect, and don't show that it glows. A width is at half height, for a Gaussian. It takes one vibration along the line for all those in the cell, and so is narrower than they would give wherever soft and stiff ones both take part. A cross-section is for direct capture by many phonons alone, into one final structure, and is the coefficient over √(3kT/m), with the density-of-states mass. It leaves out capture through excited or hydrogen-like states, other vibrations, Auger capture and light, so a real one can be far larger. The carrier is taken to be in its band, though many oxides trap holes by themselves. A host's atom between the sites, with an empty site beside it, has sometimes just swung aside by about 1 Å, with its bonds whole. A small v is a vacancy.", "notes_with_values_in_HSE06_unless_they_name_another_method": ["In this host HSE06 traps a hole with no defect, about 0.13 eV from its band's edge. So a defect binds one only by as much as its level is deeper than that.", "Some of these results are doubtful; see the notes after them."], "band_gap_eV": {"HSE06": 5.66, "DD-r²SCAN": 6.82, "HISS": 6.42, "r²SCAN": 4.67}, "level_above_valence_band_eV": {"HSE06": 5.48, "DD-r²SCAN": 6.11, "HISS": 6.13, "r²SCAN": 4.7}, "distance_between_the_minima_u½Å": {"HSE06": 8.81, "DD-r²SCAN": 8.7, "HISS": 8.65, "r²SCAN": 8.88}, "longest_move_of_an_atom_Å": {"HSE06": 0.73, "DD-r²SCAN": 0.72, "HISS": 0.72, "r²SCAN": 0.74}, "part_of_each_relaxation_energy_from_ions_beyond_the_cell_eV": 0.29, "states": [{"charge": -2, "net_spin_μB": 0, "structure_in_HSE06": "One Sb lies 0.78 Å from a 6-fold site of Y, with 3 O at 2.10 to 2.55 Å.", "relaxation_energy_eV": {"HSE06": 1.99, "DD-r²SCAN": 2.04, "HISS": 2.09, "r²SCAN": 1.9}, "phonon_energy_meV": {"HSE06": 18, "DD-r²SCAN": 19, "HISS": 19, "r²SCAN": 18}, "Huang_Rhys_factor": {"HSE06": 96.0, "DD-r²SCAN": 98.0, "HISS": 99.0, "r²SCAN": 93.0}}, {"charge": -3, "net_spin_μB": 1, "structure_in_HSE06": "One Sb lies between the sites, with 2 O at 2.16 Å. A 6-fold site of Y is empty, 1.01 Å from the Sb.", "relaxation_is_a_rough_one_from_an_extended_curve_in": "HSE06, DD-r²SCAN, HISS and r²SCAN", "relaxation_energy_eV": {"HSE06": 1.75, "DD-r²SCAN": 2.01, "HISS": 2.0, "r²SCAN": 1.78}, "phonon_energy_meV": {"HSE06": 17, "DD-r²SCAN": 18, "HISS": 18, "r²SCAN": 17}, "Huang_Rhys_factor": {"HSE06": 89.0, "DD-r²SCAN": 98.0, "HISS": 98.0, "r²SCAN": 92.0}}], "electron_capture": {"reaction": "Sb_Y(-2) + e⁻ → Sb_Y(-3)", "centre": "repulsive", "energy_released_eV": {"HSE06": 0.18, "DD-r²SCAN": 0.71, "HISS": 0.29, "r²SCAN": -0.03}, "Marcus's_barrier_eV": {"HSE06": 0.38, "DD-r²SCAN": 0.21, "HISS": 0.38, "r²SCAN": 0.48}, "absorbed_light_that_frees_the_carrier_eV": {"HSE06": 2.17, "DD-r²SCAN": 2.75, "HISS": 2.39, "r²SCAN": 1.86}, "direct_multiphonon_cross_section_at_300_K_cm²": {"HSE06": "under 1e-24", "DD-r²SCAN": 2.4e-22, "HISS": "under 1e-24", "r²SCAN": "under 1e-24"}, "in_HSE06": {"coupling_eV_per_u½Å": 0.019, "coupling_taken_at": "Sb_Y(-3)", "Sommerfeld_factor_at_300_K": 0.00042}}, "hole_capture": {"reaction": "Sb_Y(-3) + h⁺ → Sb_Y(-2)", "centre": "attractive", "energy_released_eV": {"HSE06": 5.48, "DD-r²SCAN": 6.11, "HISS": 6.13, "r²SCAN": 4.7}, "barrier_on_the_curves_eV": {"HSE06": "over 2.5", "DD-r²SCAN": "over 2.5", "HISS": "over 2.5", "r²SCAN": "over 2.5"}, "Marcus's_barrier_eV": {"HSE06": 1.74, "DD-r²SCAN": 2.06, "HISS": 2.03, "r²SCAN": 1.12}, "emitted_light_eV": {"HSE06": 3.49, "DD-r²SCAN": 4.07, "HISS": 4.03, "r²SCAN": 2.81}, "its_width_at_0_K_eV": {"HSE06": 0.43, "DD-r²SCAN": 0.44, "HISS": 0.44, "r²SCAN": 0.42}, "doubts_on_the_cross_section": "An attractive centre often captures much faster through its hydrogen-like states.", "direct_multiphonon_cross_section_at_300_K_cm²": {"HSE06": "under 1e-24", "DD-r²SCAN": "under 1e-24", "HISS": "under 1e-24", "r²SCAN": "under 1e-24"}, "in_HSE06": {"coupling_eV_per_u½Å": 0.0056, "coupling_taken_at": "Sb_Y(-3)", "Sommerfeld_factor_at_300_K": 60.0}}, "agreement_between_methods": {"the_level_lies": {"in the gap's upper half": "HSE06, DD-r²SCAN and HISS", "outside the gap": "r²SCAN"}, "the_lower_barrier_on_the_curves_is": {"the electron's": "HSE06, DD-r²SCAN, HISS and r²SCAN"}, "the_electron's_capture_is": {"not inverted": "HSE06, DD-r²SCAN, HISS and r²SCAN"}, "the_hole's_capture_is": {"inverted": "HSE06, DD-r²SCAN, HISS and r²SCAN"}, "range_of_λ_among_the_hybrids_as_percent_of_its_mean": 9}, "atoms_in_HSE06": {"orbital_that_takes_the_carrier": "By Löwdin's projections at x = 0.43 and one k-point, which can make like atoms differ, it has 39% on Sb1 (mostly p), 10% on Y4 (mostly d), 7% on O2 (mostly p), 7% on O1 (mostly p) and 6% on Y5 (mostly d), and 2% on the half of the atoms that is furthest from the defect.", "bonds_and_near_distances_that_change_most_Å_from_-2_to_-3": ["O3–Sb1 2.546 → 3.325", "Y3–O2 2.348 → 2.155", "O1–Y2 2.323 → 2.155", "O1–Y1 2.277 → 2.155", "Y5–O6 2.344 → 2.438", "O5–Y1 2.344 → 2.438"], "columns": "atom | place at x = 0, in Å from the defect's middle | move to x = 1, in Å | moments at x = 0 and 1, in μB | Bader charges likewise", "nearest_atoms": ["Sb1 | 0.00 0.00 0.00 | 0.47 0.45 0.33 | 0.00 0.48 | 0.73 0.13", "O1 | 1.17 -0.57 1.66 | 0.06 -0.34 0.17 | 0.00 0.07 | -1.44 -1.44", "O2 | 1.15 1.58 -0.85 | 0.08 0.24 -0.31 | 0.00 0.07 | -1.44 -1.44", "O3 | -1.65 -1.09 -1.60 | -0.03 -0.06 -0.04 | 0.00 0.01 | -1.45 -1.45", "O4 | -1.87 -1.27 1.73 | -0.04 0.02 0.04 | 0.00 0.02 | -1.47 -1.47", "Y1 | 2.43 -2.17 0.64 | 0.04 -0.05 0.01 | 0.00 0.04 | 2.20 2.20", "Y2 | -0.20 -1.86 3.02 | -0.04 -0.05 0.03 | 0.00 0.01 | 2.23 2.22", "Y3 | -0.23 2.79 -2.32 | -0.01 0.03 -0.06 | 0.00 0.01 | 2.23 2.22", "Y4 | 2.51 0.48 3.05 | -0.07 0.03 -0.09 | 0.00 0.05 | 2.24 2.20", "Y5 | 2.49 3.14 0.00 | -0.02 -0.01 0.02 | 0.00 0.04 | 2.23 2.20", "O5 | 0.97 -3.46 1.95 | -0.04 -0.12 0.02 | 0.00 0.00 | -1.49 -1.49", "Y6 | -0.21 3.47 3.01 | 0.02 -0.05 -0.05 | 0.00 0.00 | 2.22 2.22", "O6 | 0.98 4.40 -1.27 | -0.05 0.09 -0.03 | 0.00 0.00 | -1.49 -1.49"]}, "curves_in_HSE06": {"columns": "x | Q in u½Å | the cell's energy in eV above its own minimum, of Sb_Y(-2) | of Sb_Y(-3). Brackets mark a point that the curve leaves out, as one charge's electrons are changing their state there or before it, and a dash one that wasn't obtained.", "points": ["-0.77 | -6.82 | 2.649 | –", "-0.59 | -5.23 | 1.431 | (2.128)", "-0.41 | -3.60 | 0.627 | (1.394)", "-0.22 | -1.97 | 0.174 | (0.997)", "0.00 | 0.00 | 0.000 | (0.862)", "0.14 | 1.26 | 0.059 | (0.923)", "0.29 | 2.52 | 0.218 | 0.809", "0.43 | 3.78 | 0.447 | 0.568", "0.57 | 5.03 | 0.719 | 0.351", "0.71 | 6.29 | 1.017 | 0.174", "0.86 | 7.55 | 1.336 | 0.049", "1.00 | 8.81 | 1.693 | 0.000", "1.25 | 11.00 | 2.512 | 0.202", "1.42 | 12.49 | 3.310 | 0.627", "1.60 | 14.13 | 4.483 | 1.415", "1.80 | 15.83 | 6.044 | 2.601"]}, "host_crystal": {"primitive_cell_Å": ["5.3045 5.3045 5.3045", "5.3045 -5.3045 -5.3045", "-5.3045 5.3045 -5.3045"], "supercell_matrix": [[-1, 1, 0], [0, -1, 1], [1, 2, 1]], "nearest_image_Å": 15, "means_over_directions_in_r²SCAN": {"optical_permittivity": 3.75, "static_permittivity": 12.8, "mean_longitudinal_optical_phonon_meV": 74}, "masses_of_one_band_and_valley_in_HSE06": {"electron": {"density_of_states": 0.52, "harmonic_mean": 0.52}, "hole": {"density_of_states": 2.9, "harmonic_mean": 2.5}}}, "notes_on_the_results": {"notes_with_values_in_HSE06_unless_they_name_another_method": ["At the other charge's structure Sb_Y(-2) has a lower electronic state than the one whose values are given: by 0.06 eV in DD-r²SCAN (net spin 0 μB).", "In Sb_Y(-3), Sb has left its site.", "Sb_Y(-3) is never the lowest charge (a negative U), by at least 0.23 eV: -2 and -4 are equal at 5.24 eV from the valence band's edge.", "In HSE06, DD-r²SCAN, HISS and r²SCAN an atom moves by over 0.6 Å, so one straight vibration describes the change only roughly.", "In r²SCAN the level lies outside the gap, so one of the two charges would give up its carrier to a band.", "In r²SCAN the bound on the hole's barrier holds only on this straight line. Two parabolas with the mean relaxation energy would cross at under half that height, so a bent path may be far lower.", "With no defect, this host traps electrons in HSE06, and this level is little deeper than that, if at all. "]}, "run_times": ["HSE06 relaxation and search for lower electronic states in our DFT code, 3 runs (160 atoms): 30 to 42 s each on one H100.", "HSE06 in our DFT code: both charges' relaxations, the points of both curves, and the searches for lower electronic states (160 atoms): 477 s on one H100.", "HSE06 relaxation of the perfect supercell, and band edges in the primitive cell, in our DFT code (160 atoms): 20 s on one H200.", "HSE06 electron–phonon couplings with the band edges in our DFT code (160 atoms): 217 s on one H100.", "DD-r²SCAN in our DFT code: both charges' relaxations, the points of both curves, and the searches for lower electronic states (160 atoms): 419 s on one H100.", "DD-r²SCAN relaxation of the perfect supercell, and band edges in the primitive cell, in our DFT code (160 atoms): 20 s on one H200.", "HISS in our DFT code: both charges' relaxations, the points of both curves, and the searches for lower electronic states (160 atoms): 343 s on one H100.", "HISS relaxation of the perfect supercell, and band edges in the primitive cell, in our DFT code (160 atoms): 37 s on one H200.", "r²SCAN in our DFT code: both charges' relaxations, the points of both curves, and the searches for lower electronic states (160 atoms): 1,902 s on 32 vCPUs (AMD EPYC 9755).", "r²SCAN relaxation of the perfect supercell, and band edges in the primitive cell, in our DFT code (160 atoms): 18 s on 32 vCPUs (AMD EPYC)."]}